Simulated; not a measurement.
{"formula": "LaIr2Ge2", "space_group": "P4/nmm", "property": "orbital make-up of the electronic states", "method": {"name": "r²SCAN, with Löwdin's projections of the states", "program": "our DFT code", "known_error": "In our tests on 61 crystals, our DFT code and VASP agreed within 0.05 eV on a centre and 1 point on a share nine times in ten, but another choice of orbitals often changes a share by 10 to 60% of itself, and typically moves a centre by 0.1 eV, or by 0.3 for an early metal's d and 0.7 for a metal's p."}, "notes": ["Our DFT code projects the states on free atoms' orbitals, made orthogonal by Löwdin's method, and our own script averages over energy, so counts and shares are approximate.", "A shell's centre is the mean energy of the middle 80% of its filled states, over all its element's atoms, and its marks are the means around their 10% and 90% points. Its count includes its share of the bonds, so a formally empty shell has one too.", "Energies are from the Fermi level, and states are counted down to −12 eV, or −17 for La 5d, Ge 4s and Ge 4p. A shell may have gaps between its marks, so its centre is a mean and needn't be a level. Weight in a distant band can pull a mark far out, and the centre too.", "Densities of states are of both spins, and are converged to about 5%, except beside narrow peaks and in dips. Those at the Fermi level are averaged over about 0.1 eV, so beside a steep edge they take in its tail.", "The rest of the states lies in shells that aren't named, such as most elements' outer s, or in no orbital, as between the atoms. Most metals' empty p shells aren't projected on, so their neighbours' counts and shares take in part of that weight.", "The d shell of La is wide enough to take in part of the neighbours' states, so its weight in the filled states and at the Fermi level can be too high.", "The f shell of La is empty in the free atom, so its count is mixed in from other states, and its weight in the filled states and at the Fermi level depends much on the projection.", "These states are calculated without spin–orbit coupling, which would split Ir 5d."], "values": {"filled_shells": {"La 5d": {"electrons_per_atom": 2.1, "centre_eV": -2.9, "lower_mark_eV": -8.4, "upper_mark_eV": -0.3}, "La 4f": {"electrons_per_atom": 0.2, "centre_eV": -1.97, "lower_mark_eV": -5.2, "upper_mark_eV": -0.2}, "Ir 5d": {"electrons_per_atom": 8.1, "centre_eV": -2.95, "lower_mark_eV": -5.2, "upper_mark_eV": -1.3}, "Ge 4s": {"electrons_per_atom": 1.4, "centre_eV": -9.36, "lower_mark_eV": -10.9, "upper_mark_eV": -3.9}, "Ge 4p": {"electrons_per_atom": 2.8, "centre_eV": -3.92, "lower_mark_eV": -7.2, "upper_mark_eV": -0.7}}, "states_at_the_fermi_level_per_eV_per_atom": 0.52, "mean_states_per_eV_per_atom_in_ranges_from_the_fermi_level": {"−1.5 to 0 eV": 0.54, "−0.3 to 0 eV": 0.59, "0 to 0.3 eV": 0.39, "0 to 1.5 eV": 0.46}, "shares_at_the_fermi_level_percent": {"Ir 5d": 35, "Ge 4p": 28, "La 5d": 25, "La 4f": 3, "Ge 4s": 3, "the rest": 6}, "states_at_the_fermi_level_per_eV_per_atom_of_its_element": {"La 5d": 0.65, "La 4f": 0.086, "Ir 5d": 0.45, "Ge 4s": 0.041, "Ge 4p": 0.36}}, "structure": {"origin_choice": 2, "cell": {"a": 4.292, "c": 10.151}, "sites": [["La", "2c", 0.25, 0.25, 0.2562], ["Ir", "2a", 0.75, 0.25, 0], ["Ir", "2c", 0.25, 0.25, 0.6266], ["Ge", "2b", 0.75, 0.25, 0.5], ["Ge", "2c", 0.25, 0.25, 0.8706]], "relaxed_in": "r²SCAN", "starting_structure": "a calculated one from the Materials Project"}, "ground_state": {"method": "r²SCAN", "program": "our DFT code", "energy_above_hull_meV_per_atom": 0, "magnetic_order": "none"}, "notes_on_the_results": {"notes": ["Within 1.5 eV of the Fermi level the density of states, per eV and atom and averaged over about 0.1 eV, is highest (0.64) at +0.95 eV. Within 1.5 eV of the Fermi level it is lowest (0.33) at the upper end of that range."]}, "run_times": {"this_property": ["Our DFT code, r²SCAN single point with density of states (10 atoms, 256 k-points, 1,575-point k-mesh for the density of states): 16 s on 16 vCPUs (AMD EPYC)."]}}